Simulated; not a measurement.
{"formula": "Sn2S3", "space_group": "Pnma", "property": "relaxed structure and ground state", "method": {"name": "vdW-DF3-opt2", "program": "VASP 6.6.1", "in_general": "The crystal is relaxed with density functional theory in VASP, a plane-wave PAW code, using vdW-DF3-opt2, a nonlocal van der Waals functional, with spin. DFT starts from a learned potential's guess (PET-MAD or PET-OMat) where that lies near the starting structure, and from the starting structure too where the guess goes far. A few collinear magnetic orders are tried wherever a moment survives, and the relaxation keeps the starting symmetry unless such an order lowers it. All this is at 0 K, for perfectly ordered crystals, without zero-point energy, spin–orbit coupling or a Hubbard U. VASP gives the energies, forces and stresses, and our own optimiser moves the atoms and the cell, with the stress corrected for the finite cutoff."}, "structure": {"cell": {"a": 8.833, "b": 3.798, "c": 13.962}, "sites": [["Sn", "4c", 0.0068, 0.25, 0.1694], ["Sn", "4c", 0.1671, 0.25, 0.5522], ["S", "4c", 0.0188, 0.25, 0.3916], ["S", "4c", 0.1569, 0.25, 0.9935], ["S", "4c", 0.2918, 0.25, 0.7146]], "relaxed_in": "vdW-DF3-opt2", "starting_structure": "a measured one from the Crystallography Open Database", "before_relaxation": {"space_group": "Pnma", "cell": {"a": 8.878, "b": 3.751, "c": 14.02}, "sites": [["Sn", "4c", 0.0149, 0.25, 0.1694], ["Sn", "4c", 0.1649, 0.25, 0.552], ["S", "4c", 0.0195, 0.25, 0.3936], ["S", "4c", 0.1612, 0.25, 0.9952], ["S", "4c", 0.2863, 0.25, 0.7125]]}}, "values": {"volume_Å3_per_atom": 23.42, "density_g_per_cm3": 4.73, "formation_energy_eV_per_atom": -0.485, "band_gap_eV": 0.46, "least_direct_gap_eV": 0.52, "magnetic_order": "none"}, "measured": ["Measured at an unlisted temperature: a = 8.878 Å, b = 3.751 Å and c = 14.020 Å (Kniep et al., Acta Crystallographica B, 1982; COD 9011236). The relaxed volume is 0.3% larger. In the measured cell, the relaxed fractional coordinates put every atom within 0.08 Å of its measured place."], "notes_on_the_results": {"notes": ["Relaxed Sn₂S₃: space group Pnma, 20 atoms in the primitive cell, 23.42 Å³ per atom, 4.73 g/cm³", "Neighbours: Sn1 has 6 S at 2.68 to 3.30 Å [2 more S at 3.63 Å]. Sn2 has 6 S at 2.52 to 2.63 Å [SnS₆ octahedron, angles 87 to 94°]. S1 has 4 Sn (1 at 2.60, 2 at 2.63 and 1 at 3.10 Å). S2 has 5 Sn (2 at 2.59, 1 at 2.79 and 2 at 3.30 Å). S3 has 3 Sn (1 at 2.52 and 2 at 2.68 Å). The shortest Sn–Sn distance is 3.80 Å.", "The strongest bonds, judged by their lengths, form chains, and the shortest contact between those is Sn–S at 3.10 Å.", "Formation energy: −0.485 eV per atom, from white Sn (space group I4_1/amd; vdW-DF3-opt2 puts this form 13 meV per atom lower than grey Sn) and orthorhombic S₈ (space group Fddd).", "Magnetism: no moments survive from a start with parallel spins.", "Band gap (vdW-DF3-opt2): 0.46 eV, indirect, from a point near k = (0.12, 0, 0.12) to the zone-boundary point k = (0, 0.5, 0.5). The least direct gap is 0.52 eV, at a point near k = (0.04, 0, 0.42). Here k is in the reciprocal axes of the conventional cell."]}, "run_times": {"this_calculation": ["VASP, vdW-DF3-opt2 single point (20 atoms, 12 k-points, spin-polarised, light settings): 1.9 min on 32 vCPUs (AMD EPYC).", "The learned potential PET-OMat, finite-difference Hessian to precondition DFT's relaxation, 2 runs (20 atoms): 9 to 11 s each on 4 vCPUs (Intel Xeon).", "VASP, vdW-DF3-opt2 relaxation, 2 runs (20 atoms): 6.7 min (48 k-points, 4 steps) and 7.2 min (20 k-points, 7 steps) on 32 vCPUs.", "VASP, vdW-DF3-opt2 single point with band energies (20 atoms, 48 k-points, bands at 132 k-points): 11 min on 32 vCPUs (AMD EPYC).", "Together these used 14 vCPU-hours."]}}